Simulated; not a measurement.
{"formula": "CaYCo2Si4", "space_group": "Amm2", "property": "orbital make-up of the electronic states", "method": {"name": "r²SCAN, with Löwdin's projections of the states", "program": "our DFT code", "known_error": "In our tests on 61 crystals, our DFT code and VASP agreed within 0.05 eV on a centre and 1 point on a share nine times in ten, but another choice of orbitals often changes a share by 10 to 60% of itself, and typically moves a centre by 0.1 eV, or by 0.3 for an early metal's d and 0.7 for a metal's p."}, "notes": ["Our DFT code projects the states on free atoms' orbitals, made orthogonal by Löwdin's method, and our own script averages over energy, so counts and shares are approximate.", "A shell's centre is the mean energy of the middle 80% of its filled states, over all its element's atoms, and its marks are the means around their 10% and 90% points. Its count includes its share of the bonds, so a formally empty shell has one too.", "Energies are from the Fermi level, and states are counted down to −12 eV, or −17 for Y 4d and Si 3p. A shell may have gaps between its marks, so its centre is a mean and needn't be a level. Weight in a distant band can pull a mark far out, and the centre too.", "Densities of states are of both spins, and are converged to about 5%, except beside narrow peaks and in dips. Those at the Fermi level are averaged over about 0.1 eV, so beside a steep edge they take in its tail.", "The rest of the states lies in shells that aren't named, such as most elements' outer s, or in no orbital, as between the atoms. Most metals' empty p shells aren't projected on, so their neighbours' counts and shares take in part of that weight.", "The empty d shell of Ca is projected on for the shares, and not for the counts.", "The d shells of Ca and Y are wide enough to take in part of the neighbours' states, so their weight in the filled states and at the Fermi level can be too high.", "The remaining notes are on the crystal's structure and ground state.", "r²SCAN puts the magnetic metals Cr, Fe and Co too low in energy beside many of their compounds, so one that has been made can seem unstable, most of all where that element is among its competing phases."], "values": {"filled_shells": {"Y 4d": {"electrons_per_atom": 2.2, "centre_eV": -2.89, "lower_mark_eV": -8.2, "upper_mark_eV": -0.4}, "Co 3d": {"electrons_per_atom": 8.1, "centre_eV": -1.72, "lower_mark_eV": -3.6, "upper_mark_eV": -0.6}, "Si 3p": {"electrons_per_atom": 3.0, "centre_eV": -3.44, "lower_mark_eV": -7.2, "upper_mark_eV": -0.9}}, "states_at_the_fermi_level_per_eV_per_atom": 0.51, "mean_states_per_eV_per_atom_in_ranges_from_the_fermi_level": {"−1.5 to 0 eV": 0.97, "−0.3 to 0 eV": 0.58, "0 to 0.3 eV": 0.46, "0 to 1.5 eV": 0.36}, "shares_at_the_fermi_level_percent": {"Co 3d": 40, "Si 3p": 27, "Y 4d": 14, "Ca 3d": 8, "the rest": 11}, "states_at_the_fermi_level_per_eV_per_atom_of_its_element": {"Ca 3d": 0.35, "Y 4d": 0.56, "Co 3d": 0.82, "Si 3p": 0.28}}, "structure": {"cell": {"a": 3.925, "b": 4.087, "c": 16.314}, "sites": [["Ca", "2a", 0, 0, 0], ["Y", "2b", 0.5, 0, 0.2165], ["Co", "2a", 0, 0, 0.7857], ["Co", "2b", 0.5, 0, 0.4262], ["Si", "2a", 0, 0, 0.3552], ["Si", "2a", 0, 0, 0.6512], ["Si", "2b", 0.5, 0, 0.5644], ["Si", "2b", 0.5, 0, 0.8559]], "relaxed_in": "r²SCAN", "starting_structure": "a calculated one from the Open Quantum Materials Database"}, "ground_state": {"method": "r²SCAN", "program": "our DFT code", "energy_above_hull_meV_per_atom": 50, "magnetic_order": "none"}, "notes_on_the_results": {"notes": ["Within 1.5 eV of the Fermi level the density of states, per eV and atom and averaged over about 0.1 eV, is highest (1.64) at −1.25 eV. It stays above half of that from −1.78 to −0.88 eV, which reaches beyond those 1.5 eV. Within 1.5 eV of the Fermi level it is lowest (0.20) at the upper end of that range."]}, "run_times": {"this_property": ["Our DFT code, r²SCAN single point with density of states, 2 runs (8 atoms, 9×9×9 k-mesh, 17×17×17 k-mesh for the density of states): 52 to 58 s each on 16 vCPUs (AMD EPYC).", "Of these, the runs added for the analysis of the shells (methods run: r²SCAN) used 15 vCPU-minutes.", "Of these, the runs added for the analysis of the Fermi level (methods run: r²SCAN) used 14 vCPU-minutes.", "A calculation may also rest on runs that weren't added for it."]}}